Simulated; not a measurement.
{"title": "The binding of Si–N pairs in Mo", "host": {"structure": "body-centred cubic", "space_group": "Im-3m (229)", "sites_in_the_supercell": 108, "its_shortest_side_Å": 13.4}, "method": "Plane-wave PAW DFT in VASP 6.6.1, at 0 K and with no zero-point energy, in one periodic supercell of the ideal crystal. The learned potential PET-MAD proposed starts, and r²SCAN relaxed them. PBEsol and RPBE are single points on those structures, scaled to each one's own volume, and might themselves prefer others. All three share r²SCAN's corrections for a denser k-mesh and for elastic images. Relaxations were at a fixed lattice, at 420 eV on a 2×2×2 Γ-centred mesh. The pairs' began shaken, and any symmetry that they nearly ended with was then made exact. The guests' values are from final single points at 500 eV, on a 3×3×3 Γ-centred mesh, with Gaussian smearing of 0.2 eV extrapolated to none. The denser mesh is 5×5×5 Γ-centred, with r²SCAN's density held, so VASP warns of its stress and forces, which aren't used. The potential relaxed 37 placings of the pair, and r²SCAN 3 of those: the nearest few, and the potential's lowest. So a lower form, or a bound one further apart, can have been missed. Sites are compared without the correction for images, with a replaced atom going to the bulk. No run with a guest had spin.", "definitions": "A binding energy is the total energy of the two lone guests' cells, less that of the pair's cell and the perfect one, so it's positive where they attract. It's corrected for each cell's elastic energy with its periodic images, by point dipoles in an anisotropic continuum, from r²SCAN's stresses and stiffness in all three methods. Each guest is on the site that r²SCAN found lowest for it alone, of those listed as tried, and may shift in a pair. Only the lowest place of each sort is given, and another, such as a second kind of void, can lie within 0.03 eV. The host lacks only the atoms that the guests replace. No further vacancy, antisite or third guest takes part, and nothing precipitates, though any of those may lie far lower. Spins are collinear, with no spin–orbit coupling. A relaxation volume is that by which the free crystal would swell, and a moment is that in the atom's own sphere. A guest's neighbours are the host's atoms up to 0.35 Å beyond its nearest. A lone guest's offset of under 0.1 Å from its site may only be left from a shaken start.", "lab_check": "Pairs of a substitutional and an interstitial guest missed our mark against measurements. For O with Ti, V and Ta in Nb, r²SCAN binds too weakly by 0.19, 0.14 and 0.24 eV (27, 25 and 80%), so its mean error is 37% of their mean binding, where the mark was 30%. The signs and the order are right. Those measurements (Lauf and Altstetter, Acta Metall. 27, 1979) rest on a model of trapping in alloys of a few per cent. No other host, and no interstitial but O, was checked.", "known_errors": "The cell's size is probably the largest error. Going from 108 to 256 atoms moved r²SCAN's binding energy of the closest pair by 0.004 eV (2%) for Al–Al in Cu and 0.005 (10%) for Cu–Cu in Al, but by 0.08 (48%) for Ti–O in Al, whose greatest fell by 0.06 (60%). So one of under about 0.1 eV may be the cell's, even where the methods agree. Relaxing at the coarser settings can leave 0.02 eV, which is 20% of a weak binding of 0.1 eV. In five cases, denser meshes moved r²SCAN's by up to 0.024 eV (at most 14% of a case's largest), and the other two methods', with the shared correction, by up to 0.04 (at most 42%). In two, a higher cutoff with harder datasets moved them by up to 0.008 eV (5%). Those tests moved a lone guest's relaxation volume by up to 1.3 Å³ (20%). A harder search with the same potential, from another seed, found no lower pair in 6 of 6 cases. All these tests were in Al or Cu, but for one of the self-consistent mesh in Mo. Halving the smearing moves a binding energy by 0.005 eV on average (5% of a weak one), and by up to 0.025. No second code has repeated these values.", "host's_volume_per_atom_Å³": {"r²SCAN": 15.7, "PBEsol": 15.36, "RPBE": 16.04}, "lone_guests_in_r²SCAN": {"Si": {"site": "in place of Mo", "neighbours_Å": "8 Mo at 2.74", "off_its_site_Å": 0.0, "Bader_charge": -0.55, "relaxation_volume_Å³": -3.1, "principal_elastic_dipoles_eV": [-5.3, -5.3, -5.3]}, "N": {"site": "between the sites", "other_sites_tried_eV_above_it": {"off-centre in a vacancy of Mo": 1.09}, "neighbours_Å": "2 Mo at 1.94, 4 Mo at 2.19", "Bader_charge": -1.51, "relaxation_volume_Å³": 8.0, "principal_elastic_dipoles_eV": [6.7, 6.7, 27.5]}}, "pairs": [{"distance_Å": 1.76, "binding_energy_eV": {"r²SCAN": 0.71, "PBEsol": 0.653, "RPBE": 0.603}, "of_which_the_corrections_eV": {"for_images": -0.03, "to_the_densest_mesh": -0.08}, "r²SCAN": {"shared_neighbours": 0, "change_in_relaxation_volume_Å³": -2.4, "host's_largest_move_Å": 0.21, "Si": {"neighbours_Å": "4 Mo at 2.55, 1 Mo at 2.77", "off_its_site_Å": 0.4, "Bader_charge": 0.36}, "N": {"neighbours_Å": "1 Mo at 2.01, 4 Mo at 2.21", "Bader_charge": -1.83}}}, {"distance_Å": 2.72, "binding_energy_eV": {"r²SCAN": -0.344, "PBEsol": -0.348, "RPBE": -0.283}, "of_which_the_corrections_eV": {"for_images": -0.011, "to_the_densest_mesh": -0.044}, "r²SCAN": {"shared_neighbours": 0, "change_in_relaxation_volume_Å³": 1.6, "host's_largest_move_Å": 0.33, "Si": {"neighbours_Å": "2 Mo at 2.60, 4 Mo at 2.72", "off_its_site_Å": 0.24, "Bader_charge": -0.44}, "N": {"neighbours_Å": "2 Mo at 1.92, 1 Mo at 2.01, 2 Mo at 2.17", "Bader_charge": -1.45}}}, {"distance_Å": 3.53, "binding_energy_eV": {"r²SCAN": 0.105, "PBEsol": 0.11, "RPBE": 0.098}, "of_which_the_corrections_eV": {"for_images": -0.013, "to_the_densest_mesh": -0.038}, "r²SCAN": {"shared_neighbours": 2, "change_in_relaxation_volume_Å³": 0.0, "host's_largest_move_Å": 0.37, "Si": {"neighbours_Å": "2 Mo at 2.71, 2 Mo at 2.72, 2 Mo at 2.75, 2 Mo at 2.78", "off_its_site_Å": 0.04, "Bader_charge": -0.54}, "N": {"neighbours_Å": "2 Mo at 1.94, 2 Mo at 2.16, 2 Mo at 2.21", "Bader_charge": -1.51}}}], "greatest_binding_energy_of_these_eV": {"r²SCAN": 0.71, "PBEsol": 0.653, "RPBE": 0.603}, "the_methods'_agreement": {"the_closest_form": "attracts in r²SCAN, PBEsol and RPBE", "each_method's_lowest_form": "attracts in r²SCAN, PBEsol and RPBE", "methods_that_prefer_another_form_than_r²SCAN's_by_over_0.02_eV": "none"}, "pairing_constant": {"about": "The number of pairs over the product of the lone guests' numbers, all three counted per host atom, in a dilute solution at equilibrium. It's summed over the listed forms that bind, each by its number of orientations, and has no vibrational or magnetic entropy, so it's good only to an order of magnitude at best. It's less sure where a lone guest rattles on its site, as F does in Cu, whose 24 orientations could as well count as one. The guests may not move fast enough to reach it.", "log10_at_100_°C": {"r²SCAN": 9.9, "PBEsol": 9.1, "RPBE": 8.4}, "log10_at_400_°C": {"r²SCAN": 5.6, "PBEsol": 5.2, "RPBE": 4.8}}, "atoms_near_r²SCAN's_lowest_pair_Å": "Si 0.00 0.00 0.00; N 0.00 -1.76 0.00; Mo 0.00 -3.77 0.00; Mo -1.56 -1.95 1.56; Mo 1.56 -1.95 -1.56; Mo 1.56 -1.95 1.56; Mo -1.56 -1.95 -1.56; Mo 1.59 1.20 1.59; Mo -1.59 1.20 1.59; Mo -1.59 1.20 -1.59; Mo 1.59 1.20 -1.59; Mo 0.00 2.77 0.00; Mo 3.16 -0.38 0.00; Mo -3.16 -0.38 0.00; Mo 0.00 -0.38 3.16; Mo 0.00 -0.38 -3.16", "doubts": ["Some of these results are doubtful; see the notes after them."], "notes_on_the_results": {"doubts": ["r²SCAN's binding energy is still +0.10 eV in the farthest form, so further shells, and the guests' periodic images, may matter too."]}, "run_times": ["a reference's energy against its size, by r²SCAN in VASP (1 atoms): 62 s on 32 vCPUs (AMD EPYC).", "a reference's energy against its size, by PBEsol in VASP (1 atoms): 46 s on 32 vCPUs (AMD EPYC).", "a reference's energy against its size, by RPBE in VASP (1 atoms): 48 s on 32 vCPUs (AMD EPYC).", "a relaxation by r²SCAN at the quick settings, in VASP, 9 runs (108 to 109 atoms): 2,053 to 7,982 s each on 32 vCPUs (AMD EPYC, Intel Xeon).", "the strained host, for its stiffness, by r²SCAN in VASP, 6 runs (1 atoms): 311 to 1,766 s each on 32 vCPUs (AMD EPYC).", "tests of the perfect cell for a distortion and a moment, by r²SCAN in VASP (108 atoms): 12,443 s on 32 vCPUs (AMD EPYC).", "a single point by r²SCAN at the final settings, and on a denser mesh with its density held, in VASP, 7 runs (108 to 109 atoms): 2,986 to 10,275 s each on 32 vCPUs (AMD EPYC, Intel Xeon).", "a search with the learned potential PET-MAD, 6 runs: 26 to 98 s each on 8 vCPUs (AMD EPYC, Intel Xeon).", "a single point by PBEsol at the final settings, in VASP, 6 runs (108 to 109 atoms): 833 to 1,841 s each on 32 vCPUs (AMD EPYC, Intel Xeon).", "a single point by RPBE at the final settings, in VASP, 6 runs (108 to 109 atoms): 966 to 2,679 s each on 32 vCPUs (AMD EPYC, Intel Xeon)."]}